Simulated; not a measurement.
{"formula": "Pt2Zn3Sn2", "space_group": "P6_3/mmc", "property": "relaxed structure and formation energy", "method": {"name": "r²SCAN", "program": "our DFT code", "known_error": "On alloys and other crystals with few anions or none in our tests, it missed measured formation enthalpies by 0.05 eV per atom and volumes by 1.5% on average. Its competing phases and elements may have used any of our builds. Put on one zero, their energies agreed within 0.13 meV per atom in nine of ten, but about one magnetic run in fifty ended in another state."}, "notes": ["A learned potential took the relaxation's first steps, and DFT finished it. No distortion of lower symmetry was looked for, except any that an order of spins or orbitals brings, so the crystal may be unstable against one.", "The values with spin–orbit coupling rest on a further run, with no atom moved. All the others leave it out. In our tests on six compounds, our DFT code and VASP differed by 0.01 eV per atom on average in the coupling's effect on the formation energy.", "The hull is built from a list of measured and predicted phases of these elements, in the same method. Most of those were relaxed by a learned potential and then loosely by DFT, which in a few left the potential's cell as it was.", "In our tests the cohesive energies of 22 transition metals missed by 0.4 eV per atom on average, and a compound carries its elements' errors in proportion.", "The states at the Fermi level are averaged over about 0.1 eV.", "A label such as Pt1 counts that element's sites, in the structure's order.", "The formation energy is relative to fcc Pt, hcp Zn and grey Sn.", "Our list of phases has no other structure of this formula, so none was compared.", "The relaxed crystal is itself among the listed phases, one from the Materials Project.", "r²SCAN puts grey tin, the reference for Sn, about 0.1 eV per atom too far below white tin, the metal (against the real difference in Mehl et al., arXiv:2010.07168). So a metal's formation energy can be about 0.1 eV too high for each Sn atom, as our fit to measured intermetallics also finds, with a wide scatter. That changes its energy above the hull only where elemental Sn is a competing phase."], "values": {"formation_energy_eV_per_atom": -0.471, "energy_above_hull_meV_per_atom": 0, "cohesive_energy_eV_per_atom": 3.66, "band_gap_eV": 0.0, "states_at_fermi_level_per_eV_per_atom": 0.25, "unenhanced_sommerfeld_coefficient_mJ_per_K2_per_mol_of_atoms": 0.59, "density_g_per_cm3": 10.77, "volume_Å3_per_atom": 18.14, "magnetic_order": "none", "formation_energy_with_spin_orbit_eV_per_atom": -0.458, "band_gap_with_spin_orbit_eV": 0.0, "states_at_fermi_level_with_spin_orbit_per_eV_per_atom": 0.26, "dimensions_of_bonding": 3, "is_polar": false, "nearest_neighbours_Å": {"Pt–Zn": 2.51, "Zn–Zn": 2.52, "Pt–Sn": 2.75}, "neighbours": {"Pt1": "2 Zn at 2.63 Å and 6 Sn at 2.75 Å", "Pt2": "9 Zn (3 at 2.51 and 6 at 2.81 Å) and 2 Sn at 2.76 Å", "Zn1": "3 Pt at 2.51 Å and 6 Zn at 2.81 Å", "Zn2": "4 Zn (1 at 2.52 and 3 at 2.81 Å), 4 Pt (1 at 2.63 and 3 at 2.81 Å) and 3 Sn at 2.92 Å", "Sn": "4 Pt (3 at 2.75 and 1 at 2.76 Å), 3 Zn at 2.92 Å and 3 Sn at 3.37 Å"}, "lowest_mixture_of_other_formulas": [{"formula": "PtZnSn", "space_group": "F-43m", "share_of_atoms": 0.643, "formation_energy_eV_per_atom": -0.493, "structure_is_from": "OQMD"}, {"formula": "PtZn3", "space_group": "I4/mmm", "share_of_atoms": 0.286, "formation_energy_eV_per_atom": -0.441, "structure_is_from": "the Materials Project"}, {"formula": "Sn", "share_of_atoms": 0.071}], "energy_above_that_mixture_meV_per_atom": -28}, "structure": {"cell": {"a": 4.341, "c": 15.566}, "sites": [["Pt", "2a", 0, 0, 0], ["Pt", "2c", "1/3", "2/3", 0.25], ["Zn", "2d", "1/3", "2/3", 0.75], ["Zn", "4e", 0, 0, 0.1689], ["Sn", "4f", "1/3", "2/3", 0.0725]], "relaxed_in": "r²SCAN", "before_relaxation": {"source": "a calculated one from the Materials Project", "space_group": "P6_3/mmc", "cell": {"a": 4.34, "c": 15.61}, "sites": [["Pt", "2a", 0, 0, 0], ["Pt", "2c", "1/3", "2/3", 0.25], ["Zn", "2d", "1/3", "2/3", 0.75], ["Zn", "4e", 0, 0, 0.169], ["Sn", "4f", "1/3", "2/3", 0.0728]]}}, "notes_on_the_results": {"notes": ["No lower state came from starting with parallel spins."]}, "run_times": {"relaxation_and_ground_state": ["The learned potential PET-MAD, first guess at the structure, which DFT may not use (14 atoms): 11 s on 4 vCPUs (AMD EPYC).", "Our DFT code, r²SCAN single point, 5 runs (14 atoms): from 12 s (192 k-points, light settings) to 37 s (576 k-points) on 4 vCPUs (AMD EPYC), summing to 1.9 min.", "Our DFT code, r²SCAN relaxation, 2 runs (14 atoms): 10 s (243 k-points, 5 steps) and 16 s (576 k-points, 4 steps) on 16 vCPUs (AMD EPYC).", "Our DFT code, r²SCAN single point with band energies (14 atoms, 243 k-points, bands at 101 k-points): 13 s on 16 vCPUs (AMD EPYC).", "Our DFT code, r²SCAN single point with density of states (14 atoms, 98 k-points, 784-point k-mesh for the density of states): 10 s on 16 vCPUs (AMD EPYC).", "Our DFT code, r²SCAN+SOC single point with density of states (14 atoms, 98 k-points, 784-point k-mesh for the density of states): 29 s on 16 vCPUs (AMD EPYC).", "Together these used 29 vCPU-minutes."]}}